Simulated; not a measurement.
{"formula": "Pd7SnP2", "space_group": "I4/mmm", "property": "orbital make-up of the electronic states", "method": {"name": "r²SCAN, with Löwdin's projections of the states", "program": "our DFT code", "known_error": "In our tests on 61 crystals, our DFT code and VASP agreed within 0.05 eV on a centre and 1 point on a share nine times in ten, but another choice of orbitals often changes a share by 10 to 60% of itself, and typically moves a centre by 0.1 eV, or by 0.3 for an early metal's d and 0.7 for a metal's p."}, "notes": ["Our DFT code projects the states on free atoms' orbitals, made orthogonal by Löwdin's method, and our own script averages over energy, so counts and shares are approximate.", "A shell's centre is the mean energy of the middle 80% of its filled states, over all its element's atoms, and its marks are the means around their 10% and 90% points. Its count includes its share of the bonds, so a formally empty shell has one too.", "Energies are from the Fermi level, and states are counted down to −12 eV, or −17 for Sn 5s, Sn 5p and P 3p. A shell may have gaps between its marks, so its centre is a mean and needn't be a level. Weight in a distant band can pull a mark far out, and the centre too.", "Densities of states are of both spins, and are converged to about 5%, except beside narrow peaks and in dips. Those at the Fermi level are averaged over about 0.1 eV, so beside a steep edge they take in its tail.", "The rest of the states lies in shells that aren't named, such as most elements' outer s, or in no orbital, as between the atoms. Most metals' empty p shells aren't projected on, so their neighbours' counts and shares take in part of that weight.", "These states are calculated without spin–orbit coupling, which would split Sn 5p."], "values": {"filled_shells": {"Pd 4d": {"electrons_per_atom": 9.2, "centre_eV": -3.56, "lower_mark_eV": -5.8, "upper_mark_eV": -1.8}, "Sn 5s": {"electrons_per_atom": 1.4, "centre_eV": -8.09, "lower_mark_eV": -9.7, "upper_mark_eV": -1.6}, "Sn 5p": {"electrons_per_atom": 2.6, "centre_eV": -4.22, "lower_mark_eV": -6.2, "upper_mark_eV": -0.8}, "P 3p": {"electrons_per_atom": 3.5, "centre_eV": -5.45, "lower_mark_eV": -7.1, "upper_mark_eV": -1.1}}, "states_at_the_fermi_level_per_eV_per_atom": 0.47, "mean_states_per_eV_per_atom_in_ranges_from_the_fermi_level": {"−1.5 to 0 eV": 0.41, "−0.3 to 0 eV": 0.42, "0 to 0.3 eV": 0.44, "0 to 1.5 eV": 0.43}, "shares_at_the_fermi_level_percent": {"Pd 4d": 56, "P 3p": 22, "Sn 5p": 9, "Sn 5s": 2, "the rest": 12}, "states_at_the_fermi_level_per_eV_per_atom_of_its_element": {"Pd 4d": 0.38, "Sn 5s": 0.071, "Sn 5p": 0.43, "P 3p": 0.52}}, "structure": {"cell": {"a": 3.986, "c": 19.543}, "sites": [["Pd", "2a", 0, 0, 0], ["Pd", "4d", 0, 0.5, 0.25], ["Pd", "8g", 0, 0.5, 0.1061], ["Sn", "2b", 0, 0, 0.5], ["P", "4e", 0, 0, 0.1737]], "relaxed_in": "r²SCAN", "starting_structure": "a calculated one from the Alexandria database"}, "ground_state": {"method": "r²SCAN", "program": "our DFT code", "energy_above_hull_meV_per_atom": 16, "magnetic_order": "none"}, "notes_on_the_results": {"notes": ["Within 1.5 eV of the Fermi level the density of states, per eV and atom and averaged over about 0.1 eV, is highest (0.75) at the lower end of that range. Within 1.5 eV of the Fermi level it is lowest (0.25) at −0.95 eV."]}, "run_times": {"this_property": ["Our DFT code, r²SCAN single point with density of states (10 atoms, 9×9×9 k-mesh, 17×17×17 k-mesh for the density of states): 31 s on 16 vCPUs (AMD EPYC)."]}}